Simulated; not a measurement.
{"material": "amorphous BeMgO₂ on GaN", "family": "amorphous insulators on GaN and silicon carbide", "design": {"channel": "GaN", "host": "Be", "guest": "Mg", "share": 0.5, "nitrogen": 0}, "what": "one periodic stack of amorphous BeMgO₂ and GaN(0001), with two interfaces", "formula": "Be37Ga120Mg37H18N120O83", "method": "Quenched from the melt with the learned potential PET-MAD, and partly relaxed in r²SCAN with the channel's inner planes held. The barriers use this stack's line-up, HSE06 edges for the channel, and dielectric-dependent PBE0 edges for the vibrating glass. The channel is two mirrored halves, whose backs are capped with hydrogen and face each other across a gap.", "check_against_measurements": {"summary": "Barriers for holes were compared with 18 photoemission values from three groups, mostly of simple oxides on GaN. A change of insulator within one group's values was 0.63 eV off, against 1.03 eV for predicting no change, but among the metal oxides alone it was hardly better than predicting no change. Barriers for electrons failed the same check (1.6 eV off, no better than no change), and oxynitrides, the interface's own dipole and the other properties are unchecked.", "properties": {"barrier for holes": {"bar": "missed, with an error in a change of 0.63 eV, where 0.5 was allowed and predicting no change gives 1.03", "least_change_taken_as_resolved": "0.65 eV"}}, "failed": {"barrier for electrons": "an error in a change of 1.63 eV, against a bar of 0.50 and 1.60 for predicting no change"}}, "known_limit": "Against 12 measured cases on GaN and SiC, ten of this method's conduction edges were within about 0.8 eV, as often high as low. MgO's was about 3 eV too low, and that of an oxide of Al and Ti 1.5 eV too high. So a change in the barrier for electrons between insulators was no better than predicting none.", "caveats": ["By our own rule, a cell is partly crystallised if its cations' strongest Bragg peak is over half a perfect crystal's. Glassy ones have 0.15 to 0.4 of it, and some lie between.", "The hybrid's gaps of these glasses can miss those of real films by about 2 eV either way. Silica's is 9.9 eV against a measured 8.9 (Afanas'ev and Stesmans, 2000), and MgO's barriers on GaN are 2.3 eV for holes and 0.1 for electrons, against a measured 1.2 and 2.8 (Supardan and colleagues, 2019)."], "against_photoemission": "This very pair wasn't compared. In the check's MgO on GaN, the insulator's conduction edge over the channel's valence edge is 2.91 eV below one group's measured value, and the barrier for holes is 1.12 eV above one group's measured value. This design may miss by another amount.", "quench_ps": 13.8, "partly_crystallised": false, "strongest_bragg_peak_of_the_cations": 0.132, "barriers_ev": {"electrons": 2.064, "holes": 1.702}, "r2scan_gap_at_one_k_point_ev": 2.308, "largest_force_left_ev_angstrom": 0.329, "structure_from_learned_potential": {"lattice_angstrom": [[9.567, 5.524, 0.0], [-9.567, 5.524, 0.0], [0.0, 0.0, 45.938]], "sites_fractional": [["Ga", 0.0095, 0.5065, 0.6106], ["Ga", 0.1688, 0.8319, 0.6079], ["Ga", 0.9991, 0.0002, 0.6106], ["Ga", 0.1733, 0.3336, 0.6159], ["Ga", 0.3436, 0.6724, 0.611], ["Ga", 0.332, 0.1602, 0.6117], ["Ga", 0.5061, 0.5042, 0.6126], ["Ga", 0.6693, 0.8413, 0.6082], ["Ga", 0.5022, 0.0021, 0.608], ["Ga", 0.6742, 0.3372, 0.6096], ["Ga", 0.8437, 0.6735, 0.6106], ["Ga", 0.8375, 0.1729, 0.6096], ["N", 0.1743, 0.6674, 0.5959], ["N", 0.335, 0.0002, 0.5953], ["N", 0.1687, 0.168, 0.5989], ["N", 0.3364, 0.4982, 0.5983], ["N", 0.5029, 0.8367, 0.595], ["N", 0.5009, 0.3319, 0.5986], ["N", 0.6743, 0.6734, 0.5974], ["N", 0.8378, 0.0062, 0.5957], ["N", 0.671, 0.1703, 0.5958], ["N", 0.8406, 0.5045, 0.5966], ["N", 0.0043, 0.839, 0.5959], ["N", 0.0088, 0.3377, 0.5984], ["Ga", 0.1679, 0.6663, 0.5538], ["Ga", 0.3335, 0.0005, 0.5534], ["Ga", 0.1671, 0.1678, 0.5552], ["Ga", 0.3331, 0.4989, 0.5554], ["Ga", 0.4996, 0.833, 0.5532], ["Ga", 0.4996, 0.3331, 0.555], ["Ga", 0.6674, 0.667, 0.5545], ["Ga", 0.8341, 0.0009, 0.5536], ["Ga", 0.6675, 0.1672, 0.5536], ["Ga", 0.8346, 0.5008, 0.5541], ["Ga", 0.0001, 0.8341, 0.5537], ["Ga", 0.0024, 0.3343, 0.555], ["N", 0.0, 0.5, 0.5403], ["N", 0.1667, 0.8333, 0.5403], ["N", 0.0, 0.0, 0.5403], ["N", 0.1667, 0.3333, 0.5403], ["N", 0.3333, 0.6667, 0.5403], ["N", 0.3333, 0.1667, 0.5403], ["N", 0.5, 0.5, 0.5403], ["N", 0.6667, 0.8333, 0.5403], ["N", 0.5, 0.0, 0.5403], ["N", 0.6667, 0.3333, 0.5403], ["N", 0.8333, 0.6667, 0.5403], ["N", 0.8333, 0.1667, 0.5403], ["Ga", 0.0, 0.5, 0.4977], ["Ga", 0.1667, 0.8333, 0.4977], ["Ga", 0.0, 0.0, 0.4977], ["Ga", 0.1667, 0.3333, 0.4977], ["Ga", 0.3333, 0.6667, 0.4977], ["Ga", 0.3333, 0.1667, 0.4977], ["Ga", 0.5, 0.5, 0.4977], ["Ga", 0.6667, 0.8333, 0.4977], ["Ga", 0.5, 0.0, 0.4977], ["Ga", 0.6667, 0.3333, 0.4977], ["Ga", 0.8333, 0.6667, 0.4977], ["Ga", 0.8333, 0.1667, 0.4977], ["N", 0.1667, 0.6667, 0.4838], ["N", 0.3333, 1.0, 0.4838], ["N", 0.1667, 0.1667, 0.4838], ["N", 0.3333, 0.5, 0.4838], ["N", 0.5, 0.8333, 0.4838], ["N", 0.5, 0.3333, 0.4838], ["N", 0.6667, 0.6667, 0.4838], ["N", 0.8333, 1.0, 0.4838], ["N", 0.6667, 0.1667, 0.4838], ["N", 0.8333, 0.5, 0.4838], ["N", 0.0, 0.8333, 0.4838], ["N", 1.0, 0.3333, 0.4838], ["Ga", 0.1667, 0.6667, 0.4412], ["Ga", 0.3333, 1.0, 0.4412], ["Ga", 0.1667, 0.1667, 0.4412], ["Ga", 0.3333, 0.5, 0.4412], ["Ga", 0.5, 0.8333, 0.4412], ["Ga", 0.5, 0.3333, 0.4412], ["Ga", 0.6667, 0.6667, 0.4412], ["Ga", 0.8333, 1.0, 0.4412], ["Ga", 0.6667, 0.1667, 0.4412], ["Ga", 0.8333, 0.5, 0.4412], ["Ga", 0.0, 0.8333, 0.4412], ["Ga", 1.0, 0.3333, 0.4412], ["N", 0.0, 0.5, 0.4272], ["N", 0.1667, 0.8333, 0.4272], ["N", 0.0, 0.0, 0.4272], ["N", 0.1667, 0.3333, 0.4272], ["N", 0.3333, 0.6667, 0.4272], ["N", 0.3333, 0.1667, 0.4272], ["N", 0.5, 0.5, 0.4272], ["N", 0.6667, 0.8333, 0.4272], ["N", 0.5, 0.0, 0.4272], ["N", 0.6667, 0.3333, 0.4272], ["N", 0.8333, 0.6667, 0.4272], ["N", 0.8333, 0.1667, 0.4272], ["Ga", 0.0, 0.5, 0.3846], ["Ga", 0.1667, 0.8333, 0.3846], ["Ga", 0.0, 0.0, 0.3846], ["Ga", 0.1667, 0.3333, 0.3846], ["Ga", 0.3333, 0.6667, 0.3846], ["Ga", 0.3333, 0.1667, 0.3846], ["Ga", 0.5, 0.5, 0.3846], ["Ga", 0.6667, 0.8333, 0.3846], ["Ga", 0.5, 0.0, 0.3846], ["Ga", 0.6667, 0.3333, 0.3846], ["Ga", 0.8333, 0.6667, 0.3846], ["Ga", 0.8333, 0.1667, 0.3846], ["N", 0.1667, 0.6667, 0.3707], ["N", 0.3333, 1.0, 0.3707], ["N", 0.1667, 0.1667, 0.3707], ["N", 0.3333, 0.5, 0.3707], ["N", 0.5, 0.8333, 0.3707], ["N", 0.5, 0.3333, 0.3707], ["N", 0.6667, 0.6667, 0.3707], ["N", 0.8333, 1.0, 0.3707], ["N", 0.6667, 0.1667, 0.3707], ["N", 0.8333, 0.5, 0.3707], ["N", 0.0, 0.8333, 0.3707], ["N", 1.0, 0.3333, 0.3707], ["H", 0.3333, 1.0, 0.3485], ["H", 0.1667, 0.1667, 0.3485], ["H", 0.3333, 0.5, 0.3485], ["H", 0.5, 0.8333, 0.3485], ["H", 0.6667, 0.6667, 0.3485], ["H", 0.6667, 0.1667, 0.3485], ["H", 0.8333, 0.5, 0.3485], ["H", 0.0, 0.8333, 0.3485], ["H", 1.0, 0.3333, 0.3485], ["Ga", 0.0076, 0.4996, 0.998], ["Ga", 0.172, 0.8377, 0.0013], ["Ga", 0.0051, 0.0038, 0.0028], ["Ga", 0.1694, 0.3287, 0.0018], ["Ga", 0.3414, 0.6671, 0.9995], ["Ga", 0.3374, 0.1676, 0.0002], ["Ga", 0.5009, 0.4933, 0.0], ["Ga", 0.6696, 0.8349, 0.9996], ["Ga", 0.5091, 0.0029, 0.9989], ["Ga", 0.6659, 0.3309, 0.9998], ["Ga", 0.8375, 0.6712, 0.9971], ["Ga", 0.8407, 0.164, 0.002], ["N", 0.1725, 0.6685, 0.0128], ["N", 0.3419, 0.0026, 0.0132], ["N", 0.1711, 0.1649, 0.0158], ["N", 0.3368, 0.4995, 0.014], ["N", 0.503, 0.8348, 0.0138], ["N", 0.5027, 0.3316, 0.0153], ["N", 0.6692, 0.6659, 0.0124], ["N", 0.8351, 0.9949, 0.0153], ["N", 0.6742, 0.1684, 0.0139], ["N", 0.8379, 0.502, 0.0107], ["N", 0.0023, 0.8338, 0.0143], ["N", 0.0047, 0.3352, 0.0146], ["Ga", 0.1675, 0.6664, 0.056], ["Ga", 0.3351, 0.0009, 0.0562], ["Ga", 0.1676, 0.1666, 0.0575], ["Ga", 0.3342, 0.5003, 0.0565], ["Ga", 0.5003, 0.8337, 0.0563], ["Ga", 0.5003, 0.3333, 0.057], ["Ga", 0.6674, 0.6667, 0.0556], ["Ga", 0.833, 0.9989, 0.0573], ["Ga", 0.6673, 0.1669, 0.0564], ["Ga", 0.8342, 0.5007, 0.0552], ["Ga", 0.9996, 0.8327, 0.0567], ["Ga", 0.0007, 0.3342, 0.0568], ["N", 0.0, 0.5, 0.0705], ["N", 0.1667, 0.8333, 0.0705], ["N", 0.0, 0.0, 0.0705], ["N", 0.1667, 0.3333, 0.0705], ["N", 0.3333, 0.6667, 0.0705], ["N", 0.3333, 0.1667, 0.0705], ["N", 0.5, 0.5, 0.0705], ["N", 0.6667, 0.8333, 0.0705], ["N", 0.5, 0.0, 0.0705], ["N", 0.6667, 0.3333, 0.0705], ["N", 0.8333, 0.6667, 0.0705], ["N", 0.8333, 0.1667, 0.0705], ["Ga", 0.0, 0.5, 0.1131], ["Ga", 0.1667, 0.8333, 0.1131], ["Ga", 0.0, 0.0, 0.1131], ["Ga", 0.1667, 0.3333, 0.1131], ["Ga", 0.3333, 0.6667, 0.1131], ["Ga", 0.3333, 0.1667, 0.1131], ["Ga", 0.5, 0.5, 0.1131], ["Ga", 0.6667, 0.8333, 0.1131], ["Ga", 0.5, 0.0, 0.1131], ["Ga", 0.6667, 0.3333, 0.1131], ["Ga", 0.8333, 0.6667, 0.1131], ["Ga", 0.8333, 0.1667, 0.1131], ["N", 0.1667, 0.6667, 0.127], ["N", 0.3333, 1.0, 0.127], ["N", 0.1667, 0.1667, 0.127], ["N", 0.3333, 0.5, 0.127], ["N", 0.5, 0.8333, 0.127], ["N", 0.5, 0.3333, 0.127], ["N", 0.6667, 0.6667, 0.127], ["N", 0.8333, 1.0, 0.127], ["N", 0.6667, 0.1667, 0.127], ["N", 0.8333, 0.5, 0.127], ["N", 0.0, 0.8333, 0.127], ["N", 1.0, 0.3333, 0.127], ["Ga", 0.1667, 0.6667, 0.1696], ["Ga", 0.3333, 1.0, 0.1696], ["Ga", 0.1667, 0.1667, 0.1696], ["Ga", 0.3333, 0.5, 0.1696], ["Ga", 0.5, 0.8333, 0.1696], ["Ga", 0.5, 0.3333, 0.1696], ["Ga", 0.6667, 0.6667, 0.1696], ["Ga", 0.8333, 1.0, 0.1696], ["Ga", 0.6667, 0.1667, 0.1696], ["Ga", 0.8333, 0.5, 0.1696], ["Ga", 0.0, 0.8333, 0.1696], ["Ga", 1.0, 0.3333, 0.1696], ["N", 0.0, 0.5, 0.1835], ["N", 0.1667, 0.8333, 0.1835], ["N", 0.0, 0.0, 0.1835], ["N", 0.1667, 0.3333, 0.1835], ["N", 0.3333, 0.6667, 0.1835], ["N", 0.3333, 0.1667, 0.1835], ["N", 0.5, 0.5, 0.1835], ["N", 0.6667, 0.8333, 0.1835], ["N", 0.5, 0.0, 0.1835], ["N", 0.6667, 0.3333, 0.1835], ["N", 0.8333, 0.6667, 0.1835], ["N", 0.8333, 0.1667, 0.1835], ["Ga", 0.0, 0.5, 0.2261], ["Ga", 0.1667, 0.8333, 0.2261], ["Ga", 0.0, 0.0, 0.2261], ["Ga", 0.1667, 0.3333, 0.2261], ["Ga", 0.3333, 0.6667, 0.2261], ["Ga", 0.3333, 0.1667, 0.2261], ["Ga", 0.5, 0.5, 0.2261], ["Ga", 0.6667, 0.8333, 0.2261], ["Ga", 0.5, 0.0, 0.2261], ["Ga", 0.6667, 0.3333, 0.2261], ["Ga", 0.8333, 0.6667, 0.2261], ["Ga", 0.8333, 0.1667, 0.2261], ["N", 0.1667, 0.6667, 0.2401], ["N", 0.3333, 1.0, 0.2401], ["N", 0.1667, 0.1667, 0.2401], ["N", 0.3333, 0.5, 0.2401], ["N", 0.5, 0.8333, 0.2401], ["N", 0.5, 0.3333, 0.2401], ["N", 0.6667, 0.6667, 0.2401], ["N", 0.8333, 1.0, 0.2401], ["N", 0.6667, 0.1667, 0.2401], ["N", 0.8333, 0.5, 0.2401], ["N", 0.0, 0.8333, 0.2401], ["N", 1.0, 0.3333, 0.2401], ["H", 0.3333, 1.0, 0.2623], ["H", 0.1667, 0.1667, 0.2623], ["H", 0.3333, 0.5, 0.2623], ["H", 0.5, 0.8333, 0.2623], ["H", 0.6667, 0.6667, 0.2623], ["H", 0.6667, 0.1667, 0.2623], ["H", 0.8333, 0.5, 0.2623], ["H", 0.0, 0.8333, 0.2623], ["H", 1.0, 0.3333, 0.2623], ["O", 0.1914, 0.1907, 0.9126], ["Be", 0.1913, 0.5221, 0.7726], ["Be", 0.9241, 0.4211, 0.7428], ["O", 0.7453, 0.5517, 0.7055], ["Mg", 0.1855, 0.7051, 0.9443], ["O", 0.2537, 0.8249, 0.7394], ["O", 0.6739, 0.8936, 0.648], ["Be", 0.9529, 0.7735, 0.8078], ["O", 0.8642, 0.3932, 0.7093], ["Be", 0.172, 0.8164, 0.7107], ["O", 0.0298, 0.0134, 0.9603], ["Mg", 0.2084, 0.4775, 0.945], ["O", 0.6232, 0.991, 0.6961], ["Be", 0.489, 0.4483, 0.9042], ["Be", 0.4369, 0.2384, 0.7709], ["O", 0.7732, 0.0849, 0.8013], ["Be", 0.8164, 0.3173, 0.8447], ["O", 0.3258, 0.1216, 0.8737], ["Mg", 0.7584, 0.4702, 0.7893], ["Be", 0.3042, 0.2501, 0.8165], ["Mg", 0.6702, 0.165, 0.7249], ["O", 0.9513, 0.4461, 0.8563], ["Be", 0.9005, 0.6958, 0.7573], ["Be", 0.0216, 0.8625, 0.9576], ["O", 0.5402, 0.7351, 0.7938], ["Be", 0.8316, 0.02, 0.6536], ["O", 0.8355, 0.2655, 0.7584], ["Mg", 0.9099, 0.8232, 0.6809], ["Be", 0.5873, 0.9149, 0.9428], ["O", 0.4868, 0.3124, 0.9134], ["Be", 0.6724, 0.6065, 0.8742], ["O", 0.1982, 0.6168, 0.7974], ["O", 0.1712, 0.3064, 0.9621], ["Mg", 0.1437, 0.1211, 0.6752], ["O", 0.8733, 0.73, 0.9575], ["O", 0.8812, 0.6743, 0.6505], ["O", 0.7127, 0.774, 0.6958], ["Mg", 0.7174, 0.3476, 0.8966], ["O", 0.5952, 0.3126, 0.7666], ["O", 0.283, 0.4901, 0.8355], ["Mg", 0.4331, 0.8839, 0.7169], ["Be", 0.2066, 0.3373, 0.9004], ["Mg", 0.1687, 0.009, 0.782], ["Be", 0.6024, 0.9763, 0.6633], ["O", 0.8721, 0.1459, 0.9638], ["O", 0.0454, 0.4978, 0.9582], ["O", 0.8881, 0.5514, 0.753], ["O", 0.0504, 0.0965, 0.7679], ["O", 0.9144, 0.0681, 0.9138], ["Mg", 0.5001, 0.2267, 0.8508], ["O", 0.802, 0.7386, 0.7465], ["O", 0.0302, 0.6891, 0.6979], ["Be", 0.3887, 0.4676, 0.8539], ["Mg", 0.0197, 0.5025, 0.817], ["Be", 0.0407, 0.0761, 0.8979], ["O", 0.9386, 0.635, 0.818], ["O", 0.4671, 0.8331, 0.8514], ["Mg", 0.9625, 0.084, 0.8098], ["O", 0.1618, 0.8162, 0.6476], ["Be", 0.3594, 0.0156, 0.8142], ["O", 0.3729, 0.678, 0.6502], ["Mg", 0.6376, 0.0195, 0.8364], ["Mg", 0.8641, 0.3428, 0.6689], ["O", 0.8983, 0.8691, 0.8209], ["Be", 0.1914, 0.0863, 0.8526], ["Mg", 0.8801, 0.5892, 0.8596], ["O", 0.5479, 0.5319, 0.6512], ["O", 0.3349, 0.0947, 0.7563], ["Be", 0.1569, 0.3518, 0.8246], ["O", 0.6537, 0.8385, 0.9594], ["O", 0.0217, 0.8129, 0.776], ["O", 0.6918, 0.3418, 0.6503], ["O", 0.5385, 0.2175, 0.7067], ["O", 0.6161, 0.6008, 0.9077], ["Be", 0.4866, 0.3194, 0.9497], ["O", 0.6469, 0.5492, 0.8042], ["Mg", 0.9342, 0.3017, 0.937], ["Mg", 0.2252, 0.2684, 0.7495], ["O", 0.3492, 0.6606, 0.9582], ["Be", 0.8858, 0.5522, 0.7134], ["O", 0.1021, 0.3845, 0.9091], ["O", 0.6129, 0.2906, 0.9611], ["O", 0.5375, 0.5418, 0.7341], ["O", 0.7079, 0.1972, 0.8641], ["O", 0.0329, 0.3273, 0.8037], ["O", 0.2981, 0.519, 0.7031], ["O", 0.291, 0.2543, 0.7062], ["Be", 0.1956, 0.1873, 0.9495], ["Mg", 0.3744, 0.6883, 0.8199], ["Mg", 0.5938, 0.7861, 0.8747], ["O", 0.2604, 0.0775, 0.8206], ["Mg", 0.9373, 0.9329, 0.7403], ["O", 0.5665, 0.888, 0.9091], ["Mg", 0.3854, 0.8389, 0.8881], ["Mg", 0.5171, 0.1854, 0.666], ["Mg", 0.3296, 0.1042, 0.7141], ["Be", 0.8724, 0.254, 0.794], ["Be", 0.5819, 0.4833, 0.8344], ["O", 0.0619, 0.9664, 0.7058], ["Mg", 0.6361, 0.1685, 0.7852], ["O", 0.4971, 0.0113, 0.6482], ["O", 0.5645, 0.6161, 0.8521], ["O", 0.1759, 0.3295, 0.6577], ["Be", 0.1796, 0.4583, 0.7295], ["O", 0.5304, 0.0123, 0.7544], ["O", 0.1528, 0.2122, 0.8311], ["Mg", 0.937, 0.1715, 0.745], ["O", 0.3553, 0.3064, 0.7832], ["O", 0.8341, 0.1623, 0.6508], ["Mg", 0.7027, 0.5166, 0.6653], ["O", 0.515, 0.1047, 0.8206], ["O", 0.2981, 0.9009, 0.7922], ["Mg", 0.5424, 0.6897, 0.6693], ["O", 0.043, 0.005, 0.8698], ["O", 0.3029, 0.4959, 0.757], ["Be", 0.6717, 0.8805, 0.7129], ["O", 0.8835, 0.5352, 0.9033], ["Mg", 0.54, 0.6531, 0.9431], ["Mg", 0.4872, 0.5295, 0.7779], ["O", 0.1501, 0.8434, 0.9611], ["O", 0.7405, 0.2155, 0.9219], ["O", 0.3057, 0.9349, 0.6932], ["Be", 0.888, 0.8916, 0.8582], ["Mg", 0.7541, 0.0728, 0.8939], ["Be", 0.0311, 0.6763, 0.6627], ["O", 0.8016, 0.3357, 0.8106], ["O", 0.2144, 0.7011, 0.9036], ["O", 0.5039, 0.4749, 0.96], ["O", 0.0271, 0.5223, 0.652], ["O", 0.3565, 0.4346, 0.8892], ["Mg", 0.5914, 0.3947, 0.7267], ["O", 0.098, 0.2977, 0.7206], ["Be", 0.2875, 0.9489, 0.6607], ["O", 0.4294, 0.3561, 0.8374], ["Be", 0.2331, 0.3509, 0.6971], ["Be", 0.9192, 0.0573, 0.9468], ["O", 0.9603, 0.9961, 0.6513], ["O", 0.6683, 0.4554, 0.8616], ["O", 0.089, 0.5028, 0.7474], ["Be", 0.3635, 0.9597, 0.7614], ["O", 0.8287, 0.7332, 0.8741], ["O", 0.3131, 0.1091, 0.6519], ["Mg", 0.6152, 0.8873, 0.7648], ["Mg", 0.1472, 0.7284, 0.7737], ["Be", 0.4262, 0.5941, 0.7291], ["O", 0.3328, 0.1909, 0.9605], ["Mg", 0.8211, 0.6593, 0.9177], ["Be", 0.6334, 0.1727, 0.9469], ["O", 0.5487, 0.0177, 0.9586], ["O", 0.5106, 0.764, 0.7274], ["Mg", 0.6894, 0.7402, 0.817], ["O", 0.7836, 0.982, 0.7369], ["Mg", 0.057, 0.5239, 0.892], ["Be", 0.6956, 0.657, 0.7215], ["O", 0.763, 0.9445, 0.859], ["Mg", 0.2064, 0.5282, 0.6671], ["Be", 0.3364, 0.2003, 0.9008]]}, "structure_after_r2scan": {"lattice_angstrom": [[9.567, 5.524, 0.0], [-9.567, 5.524, 0.0], [0.0, 0.0, 45.938]], "sites_fractional": [["Ga", 0.004, 0.5043, 0.6119], ["Ga", 0.1647, 0.8298, 0.6074], ["Ga", 0.9973, 0.9993, 0.6101], ["Ga", 0.1667, 0.3332, 0.6136], ["Ga", 0.3384, 0.6693, 0.6122], ["Ga", 0.327, 0.1588, 0.6109], ["Ga", 0.5006, 0.5027, 0.6124], ["Ga", 0.6667, 0.8397, 0.6077], ["Ga", 0.5003, 0.0011, 0.6086], ["Ga", 0.669, 0.3345, 0.6103], ["Ga", 0.8389, 0.6719, 0.6108], ["Ga", 0.8325, 0.1709, 0.6096], ["N", 0.1698, 0.6644, 0.5964], ["N", 0.3324, 0.9984, 0.5955], ["N", 0.1651, 0.1669, 0.5977], ["N", 0.3331, 0.4984, 0.5977], ["N", 0.4984, 0.834, 0.5954], ["N", 0.4971, 0.3309, 0.5985], ["N", 0.6705, 0.6714, 0.5971], ["N", 0.8355, 0.0058, 0.5954], ["N", 0.6681, 0.1699, 0.5955], ["N", 0.8361, 0.5026, 0.597], ["N", 1.0, 0.8368, 0.5956], ["N", 0.0016, 0.3364, 0.5979], ["Ga", 0.1674, 0.6654, 0.5543], ["Ga", 0.3335, 0.0002, 0.5536], ["Ga", 0.1666, 0.1674, 0.5548], ["Ga", 0.3331, 0.4996, 0.5552], ["Ga", 0.4987, 0.8327, 0.5536], ["Ga", 0.4994, 0.3332, 0.5551], ["Ga", 0.6672, 0.6668, 0.5545], ["Ga", 0.8339, 0.0011, 0.5535], ["Ga", 0.6672, 0.1674, 0.5537], ["Ga", 0.8342, 0.5004, 0.5546], ["Ga", 0.9993, 0.8337, 0.5537], ["Ga", 0.001, 0.3343, 0.555], ["N", 0.0, 0.5, 0.5403], ["N", 0.1667, 0.8333, 0.5403], ["N", 0.0, 0.0, 0.5403], ["N", 0.1667, 0.3333, 0.5403], ["N", 0.3333, 0.6667, 0.5403], ["N", 0.3333, 0.1667, 0.5403], ["N", 0.5, 0.5, 0.5403], ["N", 0.6667, 0.8333, 0.5403], ["N", 0.5, 0.0, 0.5403], ["N", 0.6667, 0.3333, 0.5403], ["N", 0.8333, 0.6667, 0.5403], ["N", 0.8333, 0.1667, 0.5403], ["Ga", 0.0, 0.5, 0.4977], ["Ga", 0.1667, 0.8333, 0.4977], ["Ga", 0.0, 0.0, 0.4977], ["Ga", 0.1667, 0.3333, 0.4977], ["Ga", 0.3333, 0.6667, 0.4977], ["Ga", 0.3333, 0.1667, 0.4977], ["Ga", 0.5, 0.5, 0.4977], ["Ga", 0.6667, 0.8333, 0.4977], ["Ga", 0.5, 0.0, 0.4977], ["Ga", 0.6667, 0.3333, 0.4977], ["Ga", 0.8333, 0.6667, 0.4977], ["Ga", 0.8333, 0.1667, 0.4977], ["N", 0.1667, 0.6667, 0.4838], ["N", 0.3333, 1.0, 0.4838], ["N", 0.1667, 0.1667, 0.4838], ["N", 0.3333, 0.5, 0.4838], ["N", 0.5, 0.8333, 0.4838], ["N", 0.5, 0.3333, 0.4838], ["N", 0.6667, 0.6667, 0.4838], ["N", 0.8333, 1.0, 0.4838], ["N", 0.6667, 0.1667, 0.4838], ["N", 0.8333, 0.5, 0.4838], ["N", 0.0, 0.8333, 0.4838], ["N", 1.0, 0.3333, 0.4838], ["Ga", 0.1667, 0.6667, 0.4412], ["Ga", 0.3333, 1.0, 0.4412], ["Ga", 0.1667, 0.1667, 0.4412], ["Ga", 0.3333, 0.5, 0.4412], ["Ga", 0.5, 0.8333, 0.4412], ["Ga", 0.5, 0.3333, 0.4412], ["Ga", 0.6667, 0.6667, 0.4412], ["Ga", 0.8333, 1.0, 0.4412], ["Ga", 0.6667, 0.1667, 0.4412], ["Ga", 0.8333, 0.5, 0.4412], ["Ga", 0.0, 0.8333, 0.4412], ["Ga", 1.0, 0.3333, 0.4412], ["N", 0.0, 0.5, 0.4272], ["N", 0.1667, 0.8333, 0.4272], ["N", 0.0, 0.0, 0.4272], ["N", 0.1667, 0.3333, 0.4272], ["N", 0.3333, 0.6667, 0.4272], ["N", 0.3333, 0.1667, 0.4272], ["N", 0.5, 0.5, 0.4272], ["N", 0.6667, 0.8333, 0.4272], ["N", 0.5, 0.0, 0.4272], ["N", 0.6667, 0.3333, 0.4272], ["N", 0.8333, 0.6667, 0.4272], ["N", 0.8333, 0.1667, 0.4272], ["Ga", 0.0, 0.5, 0.3846], ["Ga", 0.1667, 0.8333, 0.3846], ["Ga", 0.0, 0.0, 0.3846], ["Ga", 0.1667, 0.3333, 0.3846], ["Ga", 0.3333, 0.6667, 0.3846], ["Ga", 0.3333, 0.1667, 0.3846], ["Ga", 0.5, 0.5, 0.3846], ["Ga", 0.6667, 0.8333, 0.3846], ["Ga", 0.5, 0.0, 0.3846], ["Ga", 0.6667, 0.3333, 0.3846], ["Ga", 0.8333, 0.6667, 0.3846], ["Ga", 0.8333, 0.1667, 0.3846], ["N", 0.1667, 0.6667, 0.3707], ["N", 0.3333, 1.0, 0.3707], ["N", 0.1667, 0.1667, 0.3707], ["N", 0.3333, 0.5, 0.3707], ["N", 0.5, 0.8333, 0.3707], ["N", 0.5, 0.3333, 0.3707], ["N", 0.6667, 0.6667, 0.3707], ["N", 0.8333, 1.0, 0.3707], ["N", 0.6667, 0.1667, 0.3707], ["N", 0.8333, 0.5, 0.3707], ["N", 0.0, 0.8333, 0.3707], ["N", 1.0, 0.3333, 0.3707], ["H", 0.3333, 1.0, 0.3485], ["H", 0.1667, 0.1667, 0.3485], ["H", 0.3333, 0.5, 0.3485], ["H", 0.5, 0.8333, 0.3485], ["H", 0.6667, 0.6667, 0.3485], ["H", 0.6667, 0.1667, 0.3485], ["H", 0.8333, 0.5, 0.3485], ["H", 0.0, 0.8333, 0.3485], ["H", 1.0, 0.3333, 0.3485], ["Ga", 0.0043, 0.4975, 0.9984], ["Ga", 0.169, 0.8362, 0.0013], ["Ga", 0.0021, 0.0025, 0.0029], ["Ga", 0.1674, 0.3279, 0.0012], ["Ga", 0.3373, 0.6649, 0.9992], ["Ga", 0.3336, 0.1651, 0.0005], ["Ga", 0.4977, 0.4909, 0.0003], ["Ga", 0.6653, 0.8323, 0.9994], ["Ga", 0.5053, 0.0006, 0.9995], ["Ga", 0.662, 0.3287, 1.0], ["Ga", 0.8342, 0.6697, 0.9976], ["Ga", 0.8383, 0.1624, 0.0019], ["N", 0.1694, 0.6671, 0.0129], ["N", 0.3384, 0.0007, 0.0135], ["N", 0.1683, 0.1642, 0.0158], ["N", 0.3341, 0.4982, 0.014], ["N", 0.4995, 0.8324, 0.014], ["N", 0.4993, 0.3292, 0.0156], ["N", 0.666, 0.6641, 0.0126], ["N", 0.8318, 0.9929, 0.0152], ["N", 0.6718, 0.1669, 0.014], ["N", 0.8346, 0.5002, 0.0109], ["N", 0.9999, 0.8329, 0.0146], ["N", 0.0028, 0.3334, 0.0147], ["Ga", 0.1673, 0.6664, 0.0559], ["Ga", 0.3346, 0.0006, 0.0563], ["Ga", 0.1673, 0.1668, 0.0575], ["Ga", 0.3337, 0.5001, 0.0563], ["Ga", 0.4997, 0.8332, 0.0563], ["Ga", 0.4998, 0.333, 0.0571], ["Ga", 0.6669, 0.6665, 0.0556], ["Ga", 0.8325, 0.9985, 0.0572], ["Ga", 0.6672, 0.1668, 0.0564], ["Ga", 0.8336, 0.5004, 0.0552], ["Ga", 0.9994, 0.8328, 0.0568], ["Ga", 0.0006, 0.3339, 0.0567], ["N", 0.0, 0.5, 0.0705], ["N", 0.1667, 0.8333, 0.0705], ["N", 0.0, 0.0, 0.0705], ["N", 0.1667, 0.3333, 0.0705], ["N", 0.3333, 0.6667, 0.0705], ["N", 0.3333, 0.1667, 0.0705], ["N", 0.5, 0.5, 0.0705], ["N", 0.6667, 0.8333, 0.0705], ["N", 0.5, 0.0, 0.0705], ["N", 0.6667, 0.3333, 0.0705], ["N", 0.8333, 0.6667, 0.0705], ["N", 0.8333, 0.1667, 0.0705], ["Ga", 0.0, 0.5, 0.1131], ["Ga", 0.1667, 0.8333, 0.1131], ["Ga", 0.0, 0.0, 0.1131], ["Ga", 0.1667, 0.3333, 0.1131], ["Ga", 0.3333, 0.6667, 0.1131], ["Ga", 0.3333, 0.1667, 0.1131], ["Ga", 0.5, 0.5, 0.1131], ["Ga", 0.6667, 0.8333, 0.1131], ["Ga", 0.5, 0.0, 0.1131], ["Ga", 0.6667, 0.3333, 0.1131], ["Ga", 0.8333, 0.6667, 0.1131], ["Ga", 0.8333, 0.1667, 0.1131], ["N", 0.1667, 0.6667, 0.127], ["N", 0.3333, 1.0, 0.127], ["N", 0.1667, 0.1667, 0.127], ["N", 0.3333, 0.5, 0.127], ["N", 0.5, 0.8333, 0.127], ["N", 0.5, 0.3333, 0.127], ["N", 0.6667, 0.6667, 0.127], ["N", 0.8333, 1.0, 0.127], ["N", 0.6667, 0.1667, 0.127], ["N", 0.8333, 0.5, 0.127], ["N", 0.0, 0.8333, 0.127], ["N", 1.0, 0.3333, 0.127], ["Ga", 0.1667, 0.6667, 0.1696], ["Ga", 0.3333, 1.0, 0.1696], ["Ga", 0.1667, 0.1667, 0.1696], ["Ga", 0.3333, 0.5, 0.1696], ["Ga", 0.5, 0.8333, 0.1696], ["Ga", 0.5, 0.3333, 0.1696], ["Ga", 0.6667, 0.6667, 0.1696], ["Ga", 0.8333, 1.0, 0.1696], ["Ga", 0.6667, 0.1667, 0.1696], ["Ga", 0.8333, 0.5, 0.1696], ["Ga", 0.0, 0.8333, 0.1696], ["Ga", 1.0, 0.3333, 0.1696], ["N", 0.0, 0.5, 0.1835], ["N", 0.1667, 0.8333, 0.1835], ["N", 0.0, 0.0, 0.1835], ["N", 0.1667, 0.3333, 0.1835], ["N", 0.3333, 0.6667, 0.1835], ["N", 0.3333, 0.1667, 0.1835], ["N", 0.5, 0.5, 0.1835], ["N", 0.6667, 0.8333, 0.1835], ["N", 0.5, 0.0, 0.1835], ["N", 0.6667, 0.3333, 0.1835], ["N", 0.8333, 0.6667, 0.1835], ["N", 0.8333, 0.1667, 0.1835], ["Ga", 0.0, 0.5, 0.2261], ["Ga", 0.1667, 0.8333, 0.2261], ["Ga", 0.0, 0.0, 0.2261], ["Ga", 0.1667, 0.3333, 0.2261], ["Ga", 0.3333, 0.6667, 0.2261], ["Ga", 0.3333, 0.1667, 0.2261], ["Ga", 0.5, 0.5, 0.2261], ["Ga", 0.6667, 0.8333, 0.2261], ["Ga", 0.5, 0.0, 0.2261], ["Ga", 0.6667, 0.3333, 0.2261], ["Ga", 0.8333, 0.6667, 0.2261], ["Ga", 0.8333, 0.1667, 0.2261], ["N", 0.1667, 0.6667, 0.2401], ["N", 0.3333, 1.0, 0.2401], ["N", 0.1667, 0.1667, 0.2401], ["N", 0.3333, 0.5, 0.2401], ["N", 0.5, 0.8333, 0.2401], ["N", 0.5, 0.3333, 0.2401], ["N", 0.6667, 0.6667, 0.2401], ["N", 0.8333, 1.0, 0.2401], ["N", 0.6667, 0.1667, 0.2401], ["N", 0.8333, 0.5, 0.2401], ["N", 0.0, 0.8333, 0.2401], ["N", 1.0, 0.3333, 0.2401], ["H", 0.3333, 1.0, 0.2623], ["H", 0.1667, 0.1667, 0.2623], ["H", 0.3333, 0.5, 0.2623], ["H", 0.5, 0.8333, 0.2623], ["H", 0.6667, 0.6667, 0.2623], ["H", 0.6667, 0.1667, 0.2623], ["H", 0.8333, 0.5, 0.2623], ["H", 0.0, 0.8333, 0.2623], ["H", 1.0, 0.3333, 0.2623], ["O", 0.1793, 0.1762, 0.9123], ["Be", 0.1391, 0.4902, 0.7829], ["Be", 0.9063, 0.4141, 0.7461], ["O", 0.6936, 0.5206, 0.7066], ["Mg", 0.1681, 0.6964, 0.9437], ["O", 0.2496, 0.822, 0.7382], ["O", 0.6754, 0.8905, 0.6474], ["Be", 0.9274, 0.7566, 0.8087], ["O", 0.831, 0.3736, 0.7118], ["Be", 0.1678, 0.8082, 0.7097], ["O", 0.0241, 0.011, 0.9606], ["Mg", 0.2008, 0.4729, 0.9432], ["O", 0.6297, 0.9975, 0.6957], ["Be", 0.4708, 0.436, 0.9064], ["Be", 0.416, 0.2214, 0.7712], ["O", 0.7686, 0.09, 0.8052], ["Be", 0.7897, 0.3068, 0.8457], ["O", 0.3146, 0.0702, 0.8803], ["Mg", 0.7191, 0.4505, 0.79], ["Be", 0.2773, 0.2312, 0.8213], ["Mg", 0.646, 0.1944, 0.7298], ["O", 0.9251, 0.433, 0.8579], ["Be", 0.8866, 0.6809, 0.7578], ["Be", 0.015, 0.8597, 0.9579], ["O", 0.5182, 0.727, 0.7949], ["Be", 0.8309, 0.0144, 0.6528], ["O", 0.8197, 0.2597, 0.761], ["Mg", 0.919, 0.8258, 0.6824], ["Be", 0.571, 0.9056, 0.9434], ["O", 0.4704, 0.298, 0.9139], ["Be", 0.6511, 0.5958, 0.8761], ["O", 0.1715, 0.6177, 0.803], ["O", 0.1693, 0.3045, 0.9616], ["Mg", 0.1426, 0.1487, 0.6727], ["O", 0.8674, 0.7278, 0.9583], ["O", 0.8684, 0.6699, 0.6508], ["O", 0.7062, 0.7707, 0.6964], ["Mg", 0.7014, 0.3398, 0.898], ["O", 0.5732, 0.2892, 0.7659], ["O", 0.2618, 0.4815, 0.8393], ["Mg", 0.4351, 0.9051, 0.7141], ["Be", 0.188, 0.3229, 0.9018], ["Mg", 0.1503, 0.9888, 0.7847], ["Be", 0.6304, 0.0053, 0.6624], ["O", 0.8681, 0.1452, 0.9637], ["O", 0.0385, 0.4933, 0.9586], ["O", 0.8471, 0.5261, 0.754], ["O", 0.0175, 0.0673, 0.7723], ["O", 0.9022, 0.054, 0.9138], ["Mg", 0.4849, 0.2053, 0.8542], ["O", 0.7946, 0.7276, 0.7452], ["O", 0.0224, 0.7086, 0.6967], ["Be", 0.3652, 0.4583, 0.858], ["Mg", 0.9871, 0.5048, 0.8192], ["Be", 0.0275, 0.0602, 0.8982], ["O", 0.8961, 0.6172, 0.8204], ["O", 0.4479, 0.8291, 0.8524], ["Mg", 0.9314, 0.054, 0.8126], ["O", 0.145, 0.8129, 0.6467], ["Be", 0.3415, 1.0, 0.8159], ["O", 0.3615, 0.6669, 0.6516], ["Mg", 0.621, 0.0104, 0.8378], ["Mg", 0.8463, 0.3362, 0.6703], ["O", 0.8705, 0.8492, 0.8223], ["Be", 0.1823, 0.0281, 0.8591], ["Mg", 0.8544, 0.5768, 0.8619], ["O", 0.5393, 0.5341, 0.651], ["O", 0.3087, 0.0814, 0.7563], ["Be", 0.1364, 0.3526, 0.8254], ["O", 0.6416, 0.831, 0.9595], ["O", 0.0052, 0.7898, 0.7778], ["O", 0.6786, 0.3377, 0.6511], ["O", 0.5021, 0.2028, 0.7069], ["O", 0.6003, 0.5867, 0.9097], ["Be", 0.4768, 0.3113, 0.9503], ["O", 0.6053, 0.5235, 0.8065], ["Mg", 0.9203, 0.3015, 0.9374], ["Mg", 0.1738, 0.2614, 0.7691], ["O", 0.3405, 0.6543, 0.9582], ["Be", 0.8055, 0.4967, 0.7201], ["O", 0.0817, 0.3705, 0.9093], ["O", 0.6045, 0.2851, 0.9615], ["O", 0.5107, 0.5453, 0.736], ["O", 0.6798, 0.1884, 0.8656], ["O", 0.0252, 0.3513, 0.8023], ["O", 0.2701, 0.5094, 0.7101], ["O", 0.2971, 0.2707, 0.7042], ["Be", 0.1866, 0.1796, 0.9499], ["Mg", 0.3516, 0.6796, 0.8219], ["Mg", 0.5695, 0.7789, 0.8754], ["O", 0.2354, 0.052, 0.8264], ["Mg", 0.923, 0.9247, 0.7406], ["O", 0.5477, 0.8829, 0.9099], ["Mg", 0.3658, 0.8498, 0.8883], ["Mg", 0.499, 0.1732, 0.6667], ["Mg", 0.2794, 0.0868, 0.7149], ["Be", 0.8576, 0.255, 0.7958], ["Be", 0.5499, 0.4614, 0.8375], ["O", 0.0589, 0.9913, 0.706], ["Mg", 0.6179, 0.1555, 0.7876], ["O", 0.5132, 0.0228, 0.6478], ["O", 0.5399, 0.6033, 0.8547], ["O", 0.1556, 0.3246, 0.6538], ["Be", 0.1655, 0.4578, 0.7393], ["O", 0.5168, 0.009, 0.7551], ["O", 0.1243, 0.21, 0.8251], ["Mg", 0.9042, 0.1506, 0.748], ["O", 0.341, 0.2852, 0.7881], ["O", 0.8163, 0.1507, 0.6513], ["Mg", 0.6915, 0.5151, 0.6653], ["O", 0.4956, 0.0915, 0.8221], ["O", 0.2833, 0.8972, 0.7917], ["Mg", 0.5473, 0.7031, 0.6674], ["O", 0.0318, 0.9833, 0.871], ["O", 0.2601, 0.4711, 0.7683], ["Be", 0.6651, 0.8833, 0.7125], ["O", 0.8686, 0.5258, 0.9054], ["Mg", 0.5251, 0.6444, 0.9433], ["Mg", 0.4549, 0.5171, 0.7798], ["O", 0.1427, 0.8395, 0.9614], ["O", 0.7278, 0.207, 0.9226], ["O", 0.2904, 0.9354, 0.692], ["Be", 0.8668, 0.8733, 0.8596], ["Mg", 0.7396, 0.0617, 0.8951], ["Be", 0.0185, 0.6729, 0.6632], ["O", 0.7766, 0.3277, 0.8122], ["O", 0.1995, 0.6945, 0.9033], ["O", 0.496, 0.4672, 0.9606], ["O", 0.0152, 0.5163, 0.6535], ["O", 0.3389, 0.4334, 0.8941], ["Mg", 0.5014, 0.3725, 0.7191], ["O", 0.0887, 0.2881, 0.7314], ["Be", 0.2509, 0.948, 0.6613], ["O", 0.3972, 0.3316, 0.8442], ["Be", 0.2218, 0.3462, 0.712], ["Be", 0.9126, 0.0542, 0.9468], ["O", 0.962, 0.9987, 0.6506], ["O", 0.6466, 0.4448, 0.8638], ["O", 0.0677, 0.5073, 0.7524], ["Be", 0.3498, 0.9561, 0.7607], ["O", 0.8084, 0.7223, 0.8763], ["O", 0.2974, 0.1063, 0.6509], ["Mg", 0.5849, 0.8695, 0.7636], ["Mg", 0.1458, 0.7184, 0.772], ["Be", 0.4196, 0.6081, 0.7259], ["O", 0.3239, 0.1824, 0.9608], ["Mg", 0.8058, 0.6513, 0.919], ["Be", 0.6214, 0.165, 0.9473], ["O", 0.5379, 0.0116, 0.9594], ["O", 0.4948, 0.7681, 0.7243], ["Mg", 0.6611, 0.7183, 0.8182], ["O", 0.7633, 0.9628, 0.7395], ["Mg", 0.0435, 0.5152, 0.8915], ["Be", 0.6778, 0.6495, 0.722], ["O", 0.7468, 0.9345, 0.8609], ["Mg", 0.1985, 0.5121, 0.6693], ["Be", 0.3225, 0.1727, 0.9037]]}, "definitions": "The barrier for holes is the channel's valence edge less the insulator's, and that for electrons is the insulator's conduction edge less the channel's. By our own rule, the glass's valence edge passes over one filled level for every 20 anions, which in oxides usually puts it 0.2 to 0.7 eV under the highest, and with nitrogen can put it further. Its conduction edge passes over up to as many empty levels that are spread over fewer than ten atoms.", "run_times": ["r²SCAN and HSE06 on the channel's crystal (4 atoms): 11 s on 16 vCPUs (Intel Xeon).", "melt, quench and vibrations of the glass with PET-MAD, 6 runs (140 atoms): 1,438 to 3,359 s each on 4 vCPUs (AMD EPYC, Intel Xeon).", "r²SCAN relaxation of the glass in the DFT code, 6 runs (140 atoms): 114 to 483 s each on 16 vCPUs (AMD EPYC, Intel Xeon).", "levels of the glass in the DFT code, once with HSE06 and twice with dielectric-dependent PBE0, 6 runs (140 atoms): 265 to 585 s each on 16 vCPUs (AMD EPYC, Intel Xeon).", "melt and quench of the insulator on the channel with PET-MAD, 10 runs (325 atoms): 763 to 2,789 s each on 16 vCPUs (AMD EPYC, Intel Xeon).", "r²SCAN relaxation of the stack in the DFT code, 10 runs (415 atoms): 359 to 838 s each on 16 vCPUs (AMD EPYC, Intel Xeon)."]}